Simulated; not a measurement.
{"title": "NF₃ breaking its N–F bond, on bare anatase TiO₂(101)", "sort": "an etchant's dissociation", "process": "chemical etching, by neutral molecules or atoms in a vacuum, with no ions, light or solvent", "equation": "the surface + NF₃(g) → F (on 1 Ti) + F (on 2 Ti) + NF (on 1 O), which frees NOF, with the surface's Ti117–O141 and Ti135–O141 parted, where F147 has taken O141's site", "notation": "A star marks an atom that is bound to the rest of the solid, a dot a dangling bond, and (g) one molecule or atom in the gas.", "surface": "bare anatase TiO₂(101).", "molecules": ["NF₃, nitrogen trifluoride"], "series": [{"series": "A molecule breaks one of its bonds on a bare surface (the surface: bare anatase TiO₂(101))", "what_changes": "the etchant", "here": "NF₃"}, {"series": "A molecule breaks one of its bonds on a bare surface (the etchant: NF₃)", "what_changes": "the surface and its site", "here": "bare anatase TiO₂(101)"}], "method": {"slab": "The slab was cut from the bulk crystal, with 4 corrugated layers, of which the lowest is held. Its back is bare and relaxed. For this record DFT relaxed all but the 36 held atoms of the slab's 144 (Ti₄₈O₉₆), in a periodic cell of 11.33 by 10.25 Å at 90° (1.16 nm²) that is 30 Å high.", "dft": "Plane-wave PAW DFT, with a cutoff of 570 eV (around which the plane waves fade out), the Γ point alone, Gaussian smearing of 0.01 eV and a dipole correction. Each gas is one molecule in a box, at the same cutoff. Structures were converged on r²SCAN+rVV10's own forces, to 0.03 eV/Å unless a doubt says otherwise, by our optimiser, in which a learned potential only chooses the next point. Each energy is then a single point with a search for lower electronic states, magnetic ones included. The values in HSE06-D3(BJ), rev-vdW-DF2, RPBE and ωB97M-V are such single points on r²SCAN+rVV10's structures, and not those methods' own minima or saddles. RPBE has no dispersion term, so can put a state that dispersion binds, as it does a large adsorbed molecule, far too high.", "search": "Paths were searched with the potential PET-MAD (PET-MAD-S 1.6, learned from r²SCAN without spin), with D3(BJ) added. From 2 choices of reacting atoms it relaxed 109 poses with the bonds half made, tried to climb from 15 of them to saddles, and drove the bonds from 10 other starts, and found 23 paths, repeats included. 4 of the lowest paths were then tried in DFT. The record gives one that runs downhill from the gas if there is one, and otherwise the lowest, preferring those without side reactions. Each saddle has a negative curvature in DFT, and was followed down on both sides. A lower path, or another reaction altogether, may exist. Any barrier between the gas and the path's start wasn't searched for in DFT. Beside those counts, a second search from 29 new starts, with another learned potential, offered DFT two further paths. The lowest product was sought from poses of the whole gas, and then by 654 relaxations in another learned potential, with the fragments set down at random sites or as in like cases' products. DFT relaxed 5 of the forms that those searches gave. The times that are listed leave out those searches' runs on the potentials.", "zero_point_terms": "They are harmonic, from the vibrations of 13 atoms at and around the reacting bonds, with all the others held.", "warnings": "The optimiser's points go through the program's interface for dynamics, which can warn of a trajectory's energy whenever the search jumps to an unrelated structure. A real change of electronic state at a given structure shows against its single point, and is then listed as a doubt."}, "known_errors": ["This sort of step hasn't been checked against measurements. Where 17 saddles from the same search were set against experiments, mostly for small molecules on silicon and metals, r²SCAN+rVV10's energy from the gas was off by 0.38 eV on average (70% of their mean size), and too low in 16.", "In a random 44 steps with a whole barrier, a harder search from another seed moved that by a mean 0.04 eV (3%), and lowered no highest saddle by over 0.05 eV, but in two it found only a barrier 0.3 or 0.5 eV (5 or 48%) higher. Of eight with a partial or stray path, it lowered one by 1.05 eV (75% of those barriers' mean). Of 11 with no barrier, it gave a saddle in one. ", "Energies are electronic ones, extrapolated to no smearing, with no zero-point, thermal or entropy terms and no spin–orbit coupling. They hold for this slab and coverage, and the slab's size wasn't varied for this case.", "The usual search tries only some starts, at nearby pairs of sites, so for a dissociation it can miss a much easier route, such as an attack from another side or by a farther atom."], "doubts": ["Some of these results are doubtful; see the notes after them."], "reacting_bonds": {"mechanism_searched": "One N–F bond parts. The halves were drawn towards open atoms of the surface, but are free to end anywhere, or to part further.", "site_and_mechanism": "with F drawn to Ti and N to O", "bonds_to_break": ["F146–N145"], "pairs_that_the_search_drew_together": ["Ti133–F146", "O141–N145"]}, "outcome": "One saddle was found on the path. The lowest product found with no other bond of the gas parted, no halogen in an anion's site and no new bond between anions is F (on 1 Ti) + NF₂ (on 1 O).", "values": [{"quantity": "barrier", "definition": "The energy of the saddle less that of the adsorbed complex. The path itself starts 0.09 eV above the latter, and no barrier between those two was calculated.", "eV": {"r²SCAN+rVV10": 0.62, "HSE06-D3(BJ)": 1.08, "rev-vdW-DF2": 0.53, "RPBE": 0.74, "ωB97M-V": 1.18}, "agreement": "The slab's 4 methods with dispersion span 0.65 eV, or 105% of r²SCAN+rVV10's value.", "zero_point_term_to_add_eV": {"r²SCAN+rVV10": -0.06}}, {"quantity": "saddle's energy from the gas", "definition": "The energy of the saddle less that of the reactants apart. It's negative where the saddle lies below the gas's level.", "eV": {"r²SCAN+rVV10": 0.18, "HSE06-D3(BJ)": 0.73, "rev-vdW-DF2": 0.24, "RPBE": 0.94, "ωB97M-V": 0.75}, "agreement": "The slab's 4 methods with dispersion agree on the sign, and span 0.57 eV, or 317% of r²SCAN+rVV10's value. RPBE, without dispersion, has the same sign as r²SCAN+rVV10.", "zero_point_term_to_add_eV": {"r²SCAN+rVV10": -0.02}}, {"quantity": "reverse barrier", "definition": "The energy of the saddle less that of the path's end.", "eV": {"r²SCAN+rVV10": 4.07, "HSE06-D3(BJ)": 4.37, "rev-vdW-DF2": 3.92, "RPBE": 4.24, "ωB97M-V": 4.63}, "agreement": "The slab's 4 methods with dispersion span 0.71 eV, or 17% of r²SCAN+rVV10's value.", "zero_point_term_to_add_eV": {"r²SCAN+rVV10": 0.0}}, {"quantity": "largest rise", "definition": "Each method's own largest rise from one state to a later one, between the reactants and the products, among the states that it calculated. In r²SCAN+rVV10 it's from the adsorbed complex to the saddle.", "eV": {"r²SCAN+rVV10": 0.62, "HSE06-D3(BJ)": 1.08, "rev-vdW-DF2": 0.53, "RPBE": 0.94, "ωB97M-V": 1.18}, "agreement": "The slab's 4 methods with dispersion span 0.65 eV, or 105% of r²SCAN+rVV10's value.", "zero_point_term_to_add_eV": {"r²SCAN+rVV10": -0.06}}, {"quantity": "adsorption energy", "definition": "The energy of the adsorbed complex less that of the reactants apart. It's negative where the gas binds, before it reacts. Only places near the reacting sites were searched.", "eV": {"r²SCAN+rVV10": -0.44, "HSE06-D3(BJ)": -0.35, "rev-vdW-DF2": -0.3, "RPBE": 0.2, "ωB97M-V": -0.43}, "agreement": "The slab's 4 methods with dispersion agree on the sign, and span 0.14 eV, or 32% of r²SCAN+rVV10's value. RPBE, without dispersion, has the opposite sign to r²SCAN+rVV10.", "zero_point_term_to_add_eV": {"r²SCAN+rVV10": 0.04}}, {"quantity": "reaction energy", "definition": "The energy of the path's end less that of the reactants apart. It's negative where the step releases energy. The product is the minimum in which this path ends, and may not be the lowest.", "eV": {"r²SCAN+rVV10": -3.9, "HSE06-D3(BJ)": -3.64, "rev-vdW-DF2": -3.68, "RPBE": -3.31, "ωB97M-V": -3.88}, "agreement": "The slab's 4 methods with dispersion agree on the sign, and span 0.26 eV, or 7% of r²SCAN+rVV10's value. RPBE, without dispersion, has the same sign as r²SCAN+rVV10.", "zero_point_term_to_add_eV": {"r²SCAN+rVV10": -0.02}}, {"quantity": "reaction energy to the lowest product found, with no further reaction", "definition": "The energy of the same bond's splitting, to the lowest product of a separate search over sites and conformers, which a learned potential proposed and DFT relaxed. No path to that product was calculated. This case's series take this value. In it N145 is bonded to O139, F148 and F147; F146 is bonded to Ti133. The path's own product is lower, but has reacted further.", "eV": {"HSE06-D3(BJ)": -1.52, "rev-vdW-DF2": -1.42, "RPBE": -0.81, "ωB97M-V": -1.58}}], "rate_constants": {"about": "log₁₀ of rates in s⁻¹ over one saddle at one site, by harmonic transition-state theory. Each takes its method's energies, and r²SCAN+rVV10's quantum vibrations of the atoms that the zero-point terms cover, with those under 50 cm⁻¹ raised to that. The spread is that of the methods with dispersion. It isn't the whole error, since tunnelling, other paths, anharmonic motion and the other atoms' entropy are left out. None is given where a barrier is too low for the theory, or from a molecule that the method binds by under 3kT. They haven't been checked against measurements, and aren't rates of growth or etching.", "tables": [{"of": "From the gas over the saddle. It's for a free site and an ideal gas at 1 Torr, and holds while adsorbed molecules mostly desorb again. None is given where they would mostly fill the site.", "rates": [{"celsius": 25, "log10_per_second": {"r²SCAN+rVV10": -2.0, "HSE06-D3(BJ)": -11.4, "rev-vdW-DF2": -3.1, "RPBE": -14.9, "ωB97M-V": -11.8}, "spread_in_decades": 9.8}, {"celsius": 250, "log10_per_second": {"r²SCAN+rVV10": -0.4, "HSE06-D3(BJ)": -5.8, "rev-vdW-DF2": -1.0, "RPBE": -7.8, "ωB97M-V": -6.0}, "spread_in_decades": 5.6}, {"celsius": 600, "log10_per_second": {"r²SCAN+rVV10": 0.6, "HSE06-D3(BJ)": -2.6, "rev-vdW-DF2": 0.2, "RPBE": -3.8, "ωB97M-V": -2.7}, "spread_in_decades": 3.3}]}, {"of": "From the adsorbed complex over the saddle. The molecule can desorb instead, so this doesn't rank gases by how readily they react.", "rates": [{"celsius": 25, "log10_per_second": {"r²SCAN+rVV10": 2.4, "HSE06-D3(BJ)": -5.4, "rev-vdW-DF2": 3.9, "RPBE": null, "ωB97M-V": -7.1}, "spread_in_decades": 11.0}, {"celsius": 250, "log10_per_second": {"r²SCAN+rVV10": 6.6, "HSE06-D3(BJ)": 2.2, "rev-vdW-DF2": 7.5, "RPBE": null, "ωB97M-V": 1.2}, "spread_in_decades": 6.3}, {"celsius": 600, "log10_per_second": {"r²SCAN+rVV10": 9.0, "HSE06-D3(BJ)": 6.3, "rev-vdW-DF2": 9.5, "RPBE": null, "ωB97M-V": 5.7}, "spread_in_decades": 3.8}]}, {"of": "Backwards from the path's end over the saddle.", "rates": [{"celsius": 25, "log10_per_second": {"r²SCAN+rVV10": -57.8, "HSE06-D3(BJ)": -62.8, "rev-vdW-DF2": -55.2, "RPBE": -60.7, "ωB97M-V": -67.3}, "spread_in_decades": 12.1}, {"celsius": 250, "log10_per_second": {"r²SCAN+rVV10": -28.4, "HSE06-D3(BJ)": -31.2, "rev-vdW-DF2": -26.9, "RPBE": -30.0, "ωB97M-V": -33.8}, "spread_in_decades": 6.9}, {"celsius": 600, "log10_per_second": {"r²SCAN+rVV10": -12.7, "HSE06-D3(BJ)": -14.5, "rev-vdW-DF2": -11.9, "RPBE": -13.7, "ωB97M-V": -16.0}, "spread_in_decades": 4.1}]}]}, "states": {"about": "All of these are r²SCAN+rVV10's, unless a key names another method. An atom's number is its place in the cell, and a bonded neighbour is any atom within about 1.3 times the sum of the covalent radii, which at a saddle can be a mere contact. Energies count from the surface before the step, with any arriving gas far away. An imaginary wavenumber is from DFT's curvature along a direction that the optimiser's model gave, so its size is a lower limit. Stiff vibrations are the harmonic ones above 1300 cm⁻¹, of the atoms around the reacting bonds alone. A slab's gap and edges are those of the whole thin slab at its k-points, surface states and underside included, so they aren't the material's own. Where a molecule has no bound empty level, its LUMO is a state of its box. The dipole is the whole cell's, and is positive where its positive end is on top.", "in_order": [{"state": "the surface before the step", "is": "a minimum", "bonded_neighbours_Å": {"Ti133": "O109 1.77, O139 1.82, O127 1.97, O128 1.97, O123 2.03", "O141": "Ti135 1.82, Ti117 1.84"}, "bader_charges_e": {"Ti133": 2.29, "O141": -1.04}, "gap_eV": {"r²SCAN+rVV10": 2.89, "HSE06-D3(BJ)": 4.03}, "band_edges_from_the_vacuum_eV": {"r²SCAN+rVV10": {"highest_filled": -7.85, "lowest_empty": -4.96}, "HSE06-D3(BJ)": {"highest_filled": -8.58, "lowest_empty": -4.55}}, "dipole_e_Å": 0.0}, {"state": "the arriving gas", "is": "a molecule of NF₃", "lengths_Å": {"F146–N145": 1.38}, "bonded_neighbours_Å": {"N145": "F147 1.38, F148 1.38, F146 1.38", "F146": "N145 1.38"}, "bader_charges_e": {"N145": 0.88, "F146": -0.29}, "homo_lumo_gap_eV": {"r²SCAN+rVV10": 8.08, "HSE06-D3(BJ)": 9.71}}, {"state": "the adsorbed complex", "is": "a minimum off the path, the lowest that was found with the gas whole, which may lie at another site", "energy_eV": -0.44, "lengths_Å": {"F146–N145": 1.37, "N145–Ti133": 2.52, "F148–Ti133": 3.31}, "bonded_neighbours_Å": {"Ti133": "O109 1.79, O139 1.83, O127 1.97, O128 1.97, O123 2.03, N145 2.52", "N145": "F147 1.36, F146 1.37, F148 1.37, Ti133 2.52", "F146": "N145 1.37", "F148": "N145 1.37"}, "bader_charges_e": {"Ti133": 2.3, "N145": 0.82, "F146": -0.27, "F148": -0.27, "sum over the atoms from the gas": 0.01}, "gap_eV": {"r²SCAN+rVV10": 2.89, "HSE06-D3(BJ)": 4.03}, "dipole_e_Å": 0.14, "other_bonds_since_the_reactants": "Ti133–N145 formed"}, {"state": "the path's start", "is": "a minimum", "energy_eV": -0.35, "lengths_Å": {"F146–N145": 1.45, "Ti133–F146": 2.43, "O141–N145": 3.01}}, {"state": "the saddle", "is": "a saddle", "energy_eV": 0.18, "lengths_Å": {"F146–N145": 1.9, "Ti133–F146": 2.01, "O141–N145": 2.09}, "imaginary_wavenumber_per_cm": 250, "bonded_neighbours_Å": {"Ti133": "O139 1.82, O109 1.90, O127 1.96, O128 2.00, O123 2.10, F146 2.01", "O141": "Ti135 1.85, Ti117 1.96", "N145": "F147 1.32, F148 1.33", "F146": "Ti133 2.01"}, "bader_charges_e": {"Ti133": 2.37, "O141": -1.01, "N145": 0.88, "F146": -0.56, "sum over the atoms from the gas": -0.16}, "gap_eV": {"r²SCAN+rVV10": 2.05, "HSE06-D3(BJ)": 3.06}, "dipole_e_Å": 0.12}, {"state": "the path's end", "is": "a minimum", "energy_eV": -3.9, "lengths_Å": {"F146–N145": 3.02, "Ti133–F146": 1.78, "O141–N145": 1.14}, "stiff_vibrations_per_cm": [1846], "bonded_neighbours_Å": {"Ti133": "F146 1.78, O139 1.82, O127 1.97, O128 2.00, O109 2.11, O123 2.13", "O141": "N145 1.14", "N145": "O141 1.14, F148 1.48", "F146": "Ti133 1.78"}, "bader_charges_e": {"Ti133": 2.38, "O141": -0.48, "N145": 0.82, "F146": -0.62, "sum over the atoms from the gas": -0.87}, "gap_eV": {"r²SCAN+rVV10": 2.89, "HSE06-D3(BJ)": 4.02}, "dipole_e_Å": -0.15, "other_bonds_since_the_reactants": "Ti117–F147 and Ti135–F147 formed, and Ti117–O141, Ti135–O141 and N145–F147 parted"}]}, "structures": {"about": "Positions in Å of the reacting groups and the atoms that hold them, with the vacuum along +z. The minima and saddles are r²SCAN+rVV10's. The slab is periodic in its plane, so two bonded atoms may be printed a cell apart.", "the path's start": "O109 1.89 1.96 16.46; Ti117 3.78 -1.32 17.38; O123 1.89 -0.93 17.40; O127 -0.01 0.52 18.14; O128 3.79 0.52 18.14; Ti133 1.89 1.02 17.98; Ti135 3.77 -4.10 17.93; O139 1.89 2.64 18.82; O141 3.78 -2.49 18.80; N145 1.87 -1.09 20.65; F146 1.90 0.32 20.31; F147 0.80 -1.12 21.49; F148 2.92 -1.16 21.50", "the saddle": "O109 1.89 2.00 16.53; Ti117 3.76 -1.25 17.29; O123 1.89 -0.90 17.39; O127 -0.03 0.56 18.09; O128 3.80 0.53 18.14; Ti133 1.87 1.05 18.18; Ti135 3.77 -4.10 17.90; O139 1.89 2.73 18.87; O141 3.83 -2.49 18.80; N145 2.76 -1.21 20.06; F146 1.78 0.41 20.08; F147 2.02 -2.00 20.82; F148 3.75 -0.86 20.89", "the path's end": "O109 1.86 2.02 16.52; Ti117 3.74 -1.16 17.19; O123 1.89 -0.91 17.37; O127 -0.04 0.55 18.13; O128 3.80 0.58 18.01; Ti133 1.87 0.98 18.36; Ti135 3.75 -4.16 17.85; O139 1.90 2.72 18.89; O141 5.33 -0.15 20.31; N145 4.72 0.09 21.23; F146 1.98 0.22 19.96; F147 3.79 -2.43 18.80; F148 4.32 1.52 21.24"}, "notes_on_the_results": {"doubts": ["By the path's end, N145–F147 parted too. The search didn't ask for that, and the energies include it."]}, "run_times": ["search for the step's paths with the learned potential PET-MAD and D3(BJ) (148 atoms): 4,332 s on 16 vCPUs (AMD EPYC).", "starts for a second search with the learned potential PET-MAD and D3(BJ) (148 atoms): 325 s on 8 vCPUs (Intel Xeon).", "searches for saddles and their ends with a learned potential, and not DFT (148 atoms): 50 s on one shared H100.", "single points on a second search's paths with the learned potential PET-MAD and D3(BJ) (148 atoms): 105 s on 4 vCPUs (Intel Xeon).", "r²SCAN+rVV10 relaxation, with the learned potential PET-MAD choosing the steps, 9 runs (144 to 148 atoms): 50 to 471 s each on 16 vCPUs (AMD EPYC, AMD EPYC 9755, Intel Xeon).", "r²SCAN+rVV10 single point, with a search for lower electronic states, 12 runs (144 to 148 atoms): 89 to 369 s each on 16 vCPUs (AMD EPYC, AMD EPYC 9755, Intel Xeon 6975P-C).", "r²SCAN+rVV10 relaxation of a molecule in the DFT code, with the learned potential PET-MAD choosing the steps (4 atoms): 17 s on 8 vCPUs (AMD EPYC).", "r²SCAN+rVV10 single point of a molecule in the DFT code, with a search for lower electronic states (4 atoms): 14 s on 8 vCPUs (AMD EPYC).", "r²SCAN+rVV10 search for saddles and their ends in the DFT code, with the learned potential PET-MAD choosing the steps (148 atoms): 2,475 s on 16 vCPUs (AMD EPYC).", "rev-vdW-DF2 single point, with a search for lower electronic states, 2 runs (144 to 148 atoms): 51 to 101 s each on 16 vCPUs (AMD EPYC, AMD EPYC 9755).", "RPBE single point, with a search for lower electronic states, 2 runs (144 to 148 atoms): 33 to 77 s each on 16 vCPUs (AMD EPYC, Intel Xeon 6975P-C).", "HSE06-D3(BJ) single point, with a search for lower electronic states (148 atoms): 26 s on one H100.", "ωB97M-V single point, with a search for lower electronic states (148 atoms): 49 s on one H100.", "rev-vdW-DF2 single point of a molecule in the DFT code, with a search for lower electronic states (4 atoms): 11 s on 8 vCPUs (AMD EPYC).", "RPBE single point of a molecule in the DFT code, with a search for lower electronic states (4 atoms): 6 s on 8 vCPUs (AMD EPYC).", "HSE06-D3(BJ) single point of a molecule in the DFT code, with a search for lower electronic states (4 atoms): 12 s on 8 vCPUs (AMD EPYC).", "ωB97M-V single point of a molecule in the DFT code, with a search for lower electronic states (4 atoms): 63 s on 8 vCPUs (AMD EPYC).", "HSE06-D3(BJ) single point, with a search for lower electronic states (144 atoms): 17 s on one H200.", "ωB97M-V single point, with a search for lower electronic states (144 atoms): 1,498 s on 16 vCPUs (Intel Xeon).", "rev-vdW-DF2 single points on 3 structures in the DFT code, with a search for lower electronic states (148 atoms): 460 s on 16 vCPUs (Intel Xeon).", "RPBE single points on 3 structures in the DFT code, with a search for lower electronic states (148 atoms): 149 s on 16 vCPUs (AMD EPYC).", "HSE06-D3(BJ) single points on 3 structures in the DFT code, with a search for lower electronic states (148 atoms): 1,943 s on 16 vCPUs (Intel Xeon).", "ωB97M-V single points on 3 structures in the DFT code, with a search for lower electronic states (148 atoms): 5,159 s on 16 vCPUs (Intel Xeon).", "r²SCAN+rVV10 force constants by finite differences in the DFT code, 4 runs (144 to 148 atoms): 547 to 2,325 s each on 16 vCPUs (AMD EPYC, Intel Xeon).", "r²SCAN+rVV10 force constants by finite differences in the DFT code (4 atoms): 47 s on 8 vCPUs (AMD EPYC)."]}